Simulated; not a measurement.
{"formula": "Rb3Tl3PtO8", "space_group": "R-3m", "property": "relaxed structure and formation energy", "method": {"name": "r²SCAN", "program": "our DFT code", "known_error": "On oxides and halides in our tests, it missed measured formation enthalpies by 0.07 eV per atom and volumes by 1% on average. Its competing phases and elements may have used any of our builds. Put on one zero, their energies agreed within 0.13 meV per atom in nine of ten, but about one magnetic run in fifty ended in another state."}, "notes": ["A learned potential took the relaxation's first steps, and DFT finished it. No distortion of lower symmetry was looked for, except any that an order of spins or orbitals brings, so the crystal may be unstable against one.", "The values with spin–orbit coupling rest on a further run, with no atom moved. All the others leave it out. In our tests on six compounds, our DFT code and VASP differed by 0.01 eV per atom on average in the coupling's effect on the formation energy.", "The hull is built from a list of measured and predicted phases of these elements, in the same method. Most of those were relaxed by a learned potential and then loosely by DFT, which in a few left the potential's cell as it was.", "In our tests the cohesive energies of 22 transition metals missed by 0.4 eV per atom on average, and a compound carries its elements' errors in proportion.", "Without spin–orbit coupling, which lowers free atoms of Tl, Pb, Bi and Po, the cohesive energy is too high.", "A label such as O1 counts that element's sites, in the structure's order.", "The formation energy is relative to bcc Rb, hcp Tl, fcc Pt and O₂ molecules.", "Our list of phases has no other structure of this formula, so none was compared.", "In our tests on compounds of Rh, Ir, Pd, Pt or Au with oxygen or a halogen, the gap in r²SCAN was typically 30 to 50% narrower than HSE06's, which may itself be too wide.", "With spin–orbit coupling a gap in r²SCAN is usually too narrow, so it needn't be nearer the real one than the gap without."], "values": {"formation_energy_eV_per_atom": -1.088, "energy_above_hull_meV_per_atom": 1, "cohesive_energy_eV_per_atom": 3.55, "band_gap_eV": 1.34, "gap_is_direct": false, "least_direct_gap_eV": 1.45, "density_g_per_cm3": 7.68, "volume_Å3_per_atom": 17.2, "magnetic_order": "none", "formation_energy_with_spin_orbit_eV_per_atom": -1.075, "band_gap_with_spin_orbit_eV": 1.23, "least_direct_gap_with_spin_orbit_eV": 1.34, "dimensions_of_bonding": 3, "is_polar": false, "nearest_neighbours_Å": {"Pt–O": 2.03, "Tl–O": 2.29, "Rb–O": 2.84}, "neighbours": {"Rb": "6 O (2 at 2.84 and 4 at 2.85 Å)", "Tl": "6 O (2 at 2.29 and 4 at 2.34 Å) [TlO₆ octahedron, angles 72 to 108°]", "Pt": "6 O at 2.03 Å [PtO₆ octahedron, angles 85 to 95°]", "O1": "3 Tl at 2.29 Å and 3 Rb at 2.84 Å", "O2": "1 Pt at 2.03 Å, 2 Tl at 2.34 Å and 2 Rb at 2.85 Å"}, "shortest_distances_of_other_pairs_Å": {"Rb–Rb": 3.4, "Tl–Tl": 3.4, "Tl–Pt": 3.4, "Rb–Tl": 3.78, "Rb–Pt": 3.78}, "lowest_mixture_of_other_formulas": [{"formula": "Rb2Tl2PtO6", "space_group": "C2/m", "share_of_atoms": 0.733, "formation_energy_eV_per_atom": -1.078, "structure_is_by_analogy": true}, {"formula": "RbTlO2", "space_group": "R-3m", "share_of_atoms": 0.267, "formation_energy_eV_per_atom": -1.12, "structure_is_from": "the Materials Project"}], "energy_above_that_mixture_meV_per_atom": 1}, "structure": {"cell": {"a": 6.792, "c": 19.375}, "sites": [["Rb", "9d", 0.5, 0, 0.5], ["Tl", "9e", 0.5, 0, 0], ["Pt", "3a", 0, 0, 0], ["O", "6c", 0, 0, 0.2724], ["O", "18h", 0.1473, 0.8527, 0.055]], "relaxed_in": "r²SCAN", "before_relaxation": {"source": "a guess, made by putting other elements into another crystal's structure, and relaxing or resizing it with learned potentials", "space_group": "R-3m", "cell": {"a": 6.781, "c": 19.436}, "sites": [["Rb", "9d", 0.5, 0, 0.5], ["Tl", "9e", 0.5, 0, 0], ["Pt", "3a", 0, 0, 0], ["O", "6c", 0, 0, 0.2725], ["O", "18h", 0.1489, 0.8511, 0.0553]]}}, "notes_on_the_results": {"notes": ["Through its 6 O, Tl shares edges with 4 Tl and 2 Pt. Through its 6 O, Pt shares edges with 6 Tl. That count leaves out Rb.", "The relaxed crystal is itself among the listed phases, one built by analogy with a form of Na₃Tl₃PtO₈.", "No moments survive from a start with parallel spins.", "The band gap is indirect, from the zone-boundary point k = (0, 0, 1.5) to Γ. The least direct gap lies at Γ. Here k is in the reciprocal axes of the conventional cell."]}, "run_times": {"relaxation_and_ground_state": ["The learned potential PET-MAD, first guess at the structure, which DFT may not use (15 atoms): 14 s on 4 vCPUs (Intel Xeon).", "Our DFT code, r²SCAN single point, 3 runs (15 atoms): from 12 s (25 k-points) to 28 s (50 k-points, spin-polarised) on 4 vCPUs (Intel Xeon), summing to 61 s.", "Our DFT code, r²SCAN relaxation (15 atoms, 50 k-points, 5 steps): 18 s on 4 vCPUs (Intel Xeon).", "Our DFT code, r²SCAN single point with band energies, 2 runs (15 atoms, 50 k-points): 7 s (bands at 6 k-points) and 9 s (bands at 32 k-points) on 4 vCPUs (AMD EPYC).", "Our DFT code, r²SCAN+SOC single point with band energies, 2 runs (15 atoms, 25 k-points): 8 s (bands at 10 k-points) and 27 s (with a search for the band edges over many further k-points) on 16 vCPUs.", "Together these used 17 vCPU-minutes."]}}